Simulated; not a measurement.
{"series": "SiH3N(C(CH3)(NCH(CH3)2))(CH(CH3)2)* → iPr-amd* + SiH3* (iPr-amd is N,N'-diisopropylacetamidinate, C8H17N2), on the clean faces of conductors", "what_changes": "the face", "about": "These values are gathered from the members' own records, and the series may have further members that aren't given here. A pair of members is compared in the methods that have both. The methods disagree on it if two put it in opposite orders, each by more than any stated margin, and it's otherwise too close to tell if one is within that margin. Signs are counted likewise. A percentage is null where the mean size is within the margin. Agreement between methods doesn't show that they're right.", "quantities": [{"quantity": "the reaction's energy, in eV", "methods_and_checks": ["Plane-wave PAW DFT. rev-vdW-DF2 made the structures and vibrations, from starts that learned potentials proposed, and r²SCAN+rVV10, optB88-vdW and RPBE are single points on those structures. optB88-vdW is close kin to rev-vdW-DF2, so their agreement shows little, and RPBE has no dispersion, so it binds large fragments too weakly. A star marks what is adsorbed. Each fragment is alone in its cell on a clean face, where a film that grows is crowded and rough. Energies are electronic, with no zero-point energy unless they say so. Against 9 binding energies of H, O and small molecules on Ru, Rh and Ir, derived from measurements, the mean absolute error was 0.33 eV (29% of the mean size) in rev-vdW-DF2, 0.49 (43%) in r²SCAN+rVV10, 0.33 (29%) in optB88-vdW and 0.29 (25%) in RPBE. In rev-vdW-DF2, all of them were too strong. RPBE's error is mostly that of NH₃ and two alkanes, which it binds too weakly or not at all. In rev-vdW-DF2, 7 differences between them of over 0.2 eV (0.61 on average) were 25% off, and 100% had the right sign. So rev-vdW-DF2 missed our pass mark (0.2 eV and 25%, with differences under 50% off and 85% right in sign). Trends between faces are barely tested. No measured case had a halogen, a precursor or a large ligand, or was on Mo or a compound."], "members": [{"member": "Co(0001)", "note": "SiH3N(C(CH3)(NCH(CH3)2))(CH(CH3)2)* is taken as it lands from the gas, with no full bond from its Si to the slab. A form with one may be much lower, and may be the one in which it lands on another face. ", "rev-vdW-DF2": -2.25, "r²SCAN+rVV10": -2.35, "optB88-vdW": -1.94}, {"member": "CoSi(100)", "rev-vdW-DF2": -0.49, "r²SCAN+rVV10": -0.6}, {"member": "CoSi₂(110)", "note": "SiH3N(C(CH3)(NCH(CH3)2))(CH(CH3)2)* is taken as it lands from the gas, with no full bond from its Si to the slab. A form with one may be much lower, and may be the one in which it lands on another face. ", "rev-vdW-DF2": -1.65, "r²SCAN+rVV10": -1.87, "optB88-vdW": -1.56}, {"member": "CoSi₂(111)", "note": "SiH3N(C(CH3)(NCH(CH3)2))(CH(CH3)2)* is taken as it lands from the gas, with no full bond from its Si to the slab. A form with one may be much lower, and may be the one in which it lands on another face. ", "rev-vdW-DF2": -1.13, "r²SCAN+rVV10": -1.46, "optB88-vdW": -0.95}, {"member": "Cu(111)", "rev-vdW-DF2": -0.1, "r²SCAN+rVV10": -0.11, "optB88-vdW": -0.16}, {"member": "NiSi(010)", "note": "SiH3* has a pose 0.10 eV lower in rev-vdW-DF2 that counts as broken, though its Si–H distance is only 2.08 Å, so its energy depends on where a bond is taken to end. ", "rev-vdW-DF2": -0.61, "r²SCAN+rVV10": -0.69, "optB88-vdW": -0.67}, {"member": "NiSi(111)", "note": "SiH3N(C(CH3)(NCH(CH3)2))(CH(CH3)2)* is taken as it lands from the gas, with no full bond from its Si to the slab. A form with one may be much lower, and may be the one in which it lands on another face. ", "rev-vdW-DF2": -1.4, "r²SCAN+rVV10": -1.58, "optB88-vdW": -1.37}, {"member": "NiSi₂(111)", "note": "SiH3N(C(CH3)(NCH(CH3)2))(CH(CH3)2)* is taken as it lands from the gas, with no full bond from its Si to the slab. A form with one may be much lower, and may be the one in which it lands on another face. ", "rev-vdW-DF2": -1.09, "r²SCAN+rVV10": -1.32, "optB88-vdW": -1.03}, {"member": "δ-Ni₂Si(100)", "rev-vdW-DF2": -0.6, "r²SCAN+rVV10": -0.71, "optB88-vdW": -0.51}]}, {"quantity": "the barrier, as the rise from the reactants to the highest of them, the top and the products, in eV"}]}